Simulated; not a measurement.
{"formula": "SrPd2Si", "space_group": "Pmmn", "property": "relaxed structure and formation energy", "method": {"name": "r²SCAN", "program": "dft", "known_error": "On alloys and other crystals with few anions or none in our tests, it missed measured formation enthalpies by 0.05 eV per atom and volumes by 1.5% on average. Its competing phases and elements may have used one too. Put on one zero, their energies agreed within 0.13 meV per atom in nine of ten, but about one magnetic run in fifty ended in another state."}, "notes": ["A learned potential took the relaxation's first steps, and DFT finished it. No distortion of lower symmetry was looked for, except any that an order of spins or orbitals brings, so the crystal may be unstable against one.", "The hull is built from a list of measured and predicted phases of these elements, in the same method. Most of those were relaxed by a learned potential and then loosely by DFT, which in a few left the potential's cell as it was.", "In our tests the cohesive energies of 22 transition metals missed by 0.4 eV per atom on average, and a compound carries its elements' errors in proportion.", "The states at the Fermi level are averaged over about 0.1 eV.", "The formation energy is relative to fcc Sr (ferromagnetic in r²SCAN, unlike the real metal; the moments lower that metal by about 8 meV per Sr atom), fcc Pd (ferromagnetic in r²SCAN, unlike the real metal; the moments lower that metal by about 10 meV per Pd atom) and diamond Si."], "structure": {"origin_choice": 2, "cell": {"a": 4.25, "b": 6.863, "c": 5.828}, "sites": [["Sr", "2a", 0.25, 0.25, 0.1321], ["Pd", "4e", 0.25, 0.0552, 0.6278], ["Si", "2b", 0.25, 0.75, 0.3957]], "relaxed_in": "r²SCAN", "before_relaxation": {"source": "a calculated one from the Alexandria database", "space_group": "Pmmn", "origin_choice": 2, "cell": {"a": 4.232, "b": 6.984, "c": 5.882}, "sites": [["Sr", "2a", 0.25, 0.25, 0.1318], ["Pd", "4e", 0.25, 0.0556, 0.6306], ["Si", "2b", 0.25, 0.75, 0.3992]]}}, "values": {"formation_energy_eV_per_atom": -0.764, "energy_above_hull_meV_per_atom": 23, "cohesive_energy_eV_per_atom": 4.43, "band_gap_eV": 0.0, "states_at_fermi_level_per_eV_per_atom": 0.36, "unenhanced_sommerfeld_coefficient_mJ_per_K2_per_mol_of_atoms": 0.84, "density_g_per_cm3": 6.42, "volume_Å3_per_atom": 21.25, "magnetic_order": "none", "dimensions_of_bonding": 3, "is_polar": false, "nearest_neighbours_Å": {"Pd–Si": 2.49, "Sr–Pd": 3.18}, "neighbours": {"Sr": "8 Pd (2 at 3.18, 2 at 3.23 and 4 at 3.30 Å) and 6 Si (2 at 3.48, 2 at 3.74 and 2 at 3.76 Å)", "Pd": "3 Si (1 at 2.49 and 2 at 2.51 Å), 3 Pd (1 at 2.67 and 2 at 2.70 Å) and 4 Sr (1 at 3.18, 1 at 3.23 and 2 at 3.30 Å)", "Si": "6 Pd (2 at 2.49 and 4 at 2.51 Å) and 6 Sr (2 at 3.48, 2 at 3.74 and 2 at 3.76 Å)"}, "lowest_mixture_of_other_formulas": [{"formula": "SrPd3Si", "space_group": "P4mm", "share_of_atoms": 0.625, "formation_energy_eV_per_atom": -0.775, "structure_is_by_analogy": true}, {"formula": "SrPdSi", "space_group": "P2_13", "share_of_atoms": 0.375, "formation_energy_eV_per_atom": -0.807, "structure_is_from": "the Materials Project"}], "energy_above_that_mixture_meV_per_atom": 23}, "notes_on_the_results": {"notes": ["Another structure of this formula, one built by analogy with a form of LaPd₂Si, in space group Cmcm, lies 23 meV per atom below the crystal. That structure has a formation energy of −0.787 eV per atom and 20.3 Å³ per atom, and is listed with 8 atoms in its primitive cell. On its own mesh of k-points, that structure's gap is zero in r²SCAN.", "The relaxed crystal is itself among the listed phases, one from Alexandria.", "No lower state came from starting with parallel spins."]}, "run_times": {"relaxation_and_ground_state": ["The learned potential PET-MAD, first guess at the structure, which DFT may not use (8 atoms): 12 s on 4 vCPUs (AMD EPYC).", "r²SCAN single point, 5 runs (8 atoms): from 9 s (200 k-points, light settings) to 21 s (480 k-points) on 4 vCPUs (AMD EPYC), summing to 70 s.", "r²SCAN relaxation, 2 runs (8 atoms): 8 s (224 k-points, 4 steps) and 13 s (480 k-points, 5 steps) on 16 vCPUs.", "r²SCAN single point with band energies (8 atoms, 280 k-points, bands at 246 k-points): 9 s on 16 vCPUs (AMD EPYC).", "Together these used 13 vCPU-minutes."]}}